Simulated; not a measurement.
{"step": "AlH3Cl* → AlH2Cl* + H*", "face": "D0₂₃-ZrAl₃(110)", "about": "Part of a network of reactions for the thermal atomic layer deposition of ZrAl3 on itself. The slab was cut from the crystal at rev-vdW-DF2's lattice (a = 4.007, c = 17.296 Å), and is 8.6 Å thick, with its lowest 57% of atoms held and Al outermost. In rev-vdW-DF2 it had the lowest surface energy of 26 endings of 5 low-index faces that aren't polar, each in its smallest cell, at chemical potentials midway between those of the film's equilibria with its two neighbouring solids. In rev-vdW-DF2's tests of this slab with Cl, CO and an adatom, a finer k-mesh than the energies' moved an energy of adsorption by up to 0.03 eV (1.9%), a wider cell (where the site was the same) by 0.01 eV (0.7%), and more held layers by 0.05 eV (3.6%), where the percentages are of those energies' mean size. The film is taken to be this form of the crystal, though it may grow in another, or be amorphous.", "method": "Plane-wave PAW DFT in our DFT code. rev-vdW-DF2 made the structures and vibrations, from starts that learned potentials proposed, and r²SCAN+rVV10, optB88-vdW and RPBE are single points on those structures. optB88-vdW is close kin to rev-vdW-DF2, so their agreement shows little, and RPBE has no dispersion, so it binds large fragments too weakly. A star marks what is adsorbed. Each fragment is alone in its cell on a clean face, where a film that grows is crowded and rough. Energies are electronic, with no zero-point energy unless they say so. The slab is Al66Zr18, with its lowest 48 atoms held, in a cell of 1.47 nm² by 25 Å, with a dipole correction. Its k-mesh is 2×2 shifted for structures and 3×3 shifted for energies, which are extrapolated from a Gaussian smearing of 0.2 eV. Each energy had a search for lower electronic states. rev-vdW-DF2's also tested for a magnet, and the other methods have spin only where it found one. Wavenumbers are with the slab held still, so by the reduced mass the stretch of a bond to one of its atoms is too low, by up to about half where that atom is much the lighter. Reactants and products are each at their lowest found, and apart, from runs that aren't among those timed here. Atoms count as bonded within 1.22 times the sum of their covalent radii plus 0.1 Å, and hollows of different stacking aren't told apart.", "search": "The learned potential PET-MAD began 18 scans and 40 guesses with the bonds half made, and refined the lowest, which it also tried at 24 other places. Another learned potential climbed from 32 copies of the lowest tops. DFT tried 3 of the lowest paths, and a lower one may exist. Moves between sites and conformers are taken to be faster than the step. One calculator jumped between all these structures, which is the likely cause of any warning on its trajectory's energy.", "known_errors": ["Against 15 barriers of small molecules on Ru, Rh, Ir and NiAl, derived from measurements (three are those of functionals that match molecular beams, one of them RPBE), the mean absolute error was 0.41 eV (46% of the mean size) in rev-vdW-DF2, 0.50 (55%) in r²SCAN+rVV10, 0.35 (39%) in optB88-vdW and 0.16 (18%) in RPBE. On average rev-vdW-DF2 put the 7 from the gas 0.56 eV (77%) too low, the 5 splittings on the surface 0.29 eV (31%) too low and the 3 recombinations 0.28 eV (22%) too high. In rev-vdW-DF2, 29 differences between them of over 0.2 eV (0.87 on average) were 58% off, and 86% had the right sign. So rev-vdW-DF2 missed our pass mark (0.2 eV and 25%, with differences under 50% off and 85% right in sign). RPBE met it. Trends between faces are barely tested. No measured case had a halogen, a precursor or a large ligand, or was on Mo or a silicide.", "In all 26 whole reactions that were checked against tabulated enthalpies (of metal halides, carbonyls and RuO₄), all four methods put the way from the gaseous precursor to the film too far uphill, by a mean 1.6 to 1.9 eV a molecule (47% to 57% of the mean size). Their spread doesn't show this error, and how it's shared among the steps is unknown.", "A random 162 steps were searched again on PET-MAD alone, about three times as hard and from another seed. In rev-vdW-DF2 its top was over 0.1 eV lower (about 14% of a typical barrier) in 24, and that much higher in 11. Only 10 of the lower ones were converged saddles that lead to the products, and those were at most 0.5 eV lower.", "As a test of the program alone, VASP made r²SCAN+rVV10 single points on the same structures for 1099 steps of smaller fragments without spin. Its barriers differed from our DFT code's by a mean 0.004 eV (0.6% of their mean size), and by at most 0.03."], "outcome": "The top is a saddle that was converged on DFT's forces, with a negative curvature along its mode. DFT relaxations from its two sides gave the structures before and after it. Those could stop at 0.05 eV/Å, so either may be a shelf and no true minimum.", "top_above_the_reactants_eV": {"rev-vdW-DF2": 0.07, "r²SCAN+rVV10": 0.11, "optB88-vdW": 0.07, "RPBE": 0.07, "range": "0.04 eV, of values near zero (0.04 eV without RPBE)"}, "reaction_energy_eV": {"rev-vdW-DF2": -0.31, "r²SCAN+rVV10": -0.34, "optB88-vdW": -0.31, "RPBE": -0.39, "range": "0.08 eV, 24% of their mean size (0.03 eV without RPBE)", "signs": "agree"}, "rates": {"about": "By transition-state theory, at kT/h over the highest in free energy of the top and the two sides, with no tunnelling, diffusion or count of equivalent paths. Where two fragments meet, a constant is per site, and is to be multiplied by both coverages. The adsorbate's atoms vibrate harmonically on a rigid slab, with imaginary modes and those under 50 cm⁻¹ raised to that, which understates the entropy of what is loosely bound.", "°C": [200, 300, 400], "forward": {"rev-vdW-DF2_zero_point_change_to_the_top_eV": -0.05, "rev-vdW-DF2_prefactor_over_the_top_at_300_°C_per_s": "2.0e+13", "log10_rate_constant_per_s": {"rev-vdW-DF2": [13.0, 13.1, 13.1], "r²SCAN+rVV10": [12.6, 12.8, 12.9], "optB88-vdW": [13.0, 13.1, 13.1], "RPBE": [13.0, 13.1, 13.1], "range": [0.4, 0.3, 0.2], "range_without_RPBE": [0.4, 0.3, 0.2]}}, "backward": {"rev-vdW-DF2_zero_point_change_to_the_top_eV": -0.05, "rev-vdW-DF2_prefactor_over_the_top_at_300_°C_per_s": "6.2e+12", "log10_rate_constant_per_s": {"rev-vdW-DF2": [9.3, 9.9, 10.4], "r²SCAN+rVV10": [8.4, 9.3, 9.8], "optB88-vdW": [9.2, 9.9, 10.3], "RPBE": [8.3, 9.1, 9.7], "range": [1.0, 0.8, 0.7], "range_without_RPBE": [0.9, 0.6, 0.6]}}}, "in_rev-vdW-DF2": {"apart": {"AlH3Cl*": "Al to 4 Al and 1 Zr; Cl to 1 Al; H to 1 Al (×3)", "AlH2Cl*": "Al to 2 Al and 1 Zr; H to 1 Al (×2)", "H*": "H to 2 Al"}, "along_the_path": {"before": {"eV_against_the_top_on_the_structures_mesh": -0.13, "parting_Al1–H4_Å": 1.88, "bonded": "Al to 4 Al and 1 Zr; Cl to 1 Al; H to 1 Al (×3)"}, "top": {"eV_against_the_top_on_the_structures_mesh": 0.0, "parting_Al1–H4_Å": 3.3, "bonded": "Al to 4 Al and 1 Zr; Cl to 1 Al; H to 1 Al (×3)"}, "after": {"eV_against_the_top_on_the_structures_mesh": -0.3, "parting_Al1–H4_Å": 3.94, "bonded": "Al to 4 Al and 1 Zr; H to 1 Al (×2); H to 2 Al"}}, "at_the_top": {"bonds_to_the_slab_Å": {"Al1–Al(s)": [2.65, 2.73, 2.96, 3.09], "Al1–Zr(s)": [2.78], "Cl2–Al(s)": [2.61], "H3–Al(s)": [1.8], "H4–Al(s)": [1.64], "H5–Al(s)": [1.92]}, "own_bonds_Å": {"Al1–Cl2": 2.26, "Al1–H3": 1.75, "Al1–H5": 1.75}, "bader_charge_e": -1.89, "bader_charges_e": {"Al1": 1.31, "Cl2": -0.85, "H3": -0.84, "H4": -0.69, "H5": -0.81}, "work_function_eV": {"clean": 4.21, "with_it": 4.49}, "d_band_centre_of_the_bonded_atoms_when_clean_eV": 1.24, "largest_move_of_a_slab_atom_Å": 0.16, "wavenumbers_cm-1": "204i 69 88 137 210 250 370 435 546 608 733 1137 1244 1261 1638", "structure_Å": "Al1 0.00 0.00 1.17; Cl2 1.93 0.38 2.28; H3 0.12 -1.72 1.47; H4 0.11 3.27 1.59; H5 -1.59 0.34 1.82; Zr(s) 0.05 0.46 -1.57; Al(s) -0.45 2.87 0.10; Al(s) -2.38 0.85 0.15; Al(s) 2.62 -0.03 -0.19; Al(s) 0.58 -2.19 -0.21"}}, "run_times": ["a search for a fragment's poses with the learned potential PET-MAD (89 atoms): 248 s on 16 vCPUs (AMD EPYC).", "a search for a step's saddles with the learned potential PET-MAD (89 atoms): 804 s on 16 vCPUs (AMD EPYC).", "rev-vdW-DF2 search for a saddle and its ends in our DFT code, with the learned potential PET-MAD choosing the steps, 2 runs (89 atoms): 169 to 666 s each on 16 vCPUs (AMD EPYC, Intel Xeon).", "rev-vdW-DF2 relaxation of a slab in our DFT code (84 atoms): 34 s on 16 vCPUs (Intel Xeon).", "rev-vdW-DF2 single point on a slab in our DFT code, with a search for lower electronic states, 3 runs (84 to 89 atoms): 63 to 272 s each on 16 vCPUs (AMD EPYC, Intel Xeon).", "r²SCAN+rVV10 single point on a slab in our DFT code, with a search for lower electronic states, 2 runs (84 to 89 atoms): 99 to 177 s each on 16 vCPUs (AMD EPYC, Intel Xeon).", "optB88-vdW single point on a slab in our DFT code, with a search for lower electronic states, 2 runs (84 to 89 atoms): 56 to 86 s each on 16 vCPUs (AMD EPYC, Intel Xeon).", "RPBE single point on a slab in our DFT code, with a search for lower electronic states, 2 runs (84 to 89 atoms): 31 to 148 s each on 16 vCPUs (AMD EPYC, Intel Xeon).", "searches for saddles and their ends with a learned potential, and not DFT (89 atoms): 16 s on one shared H100.", "rev-vdW-DF2 force constants of an adsorbate by finite differences in our DFT code (89 atoms): 1,542 s on 16 vCPUs (Intel Xeon)."]}